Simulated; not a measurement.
{"formula": "MgSnO3", "space_group": "R3c", "property": "quasiparticle band gap", "method": {"name": "G₀W₀ from r²SCAN, without phonons or spin–orbit coupling, but for the values that name the coupling", "program": "dft", "known_error": "In our tests on 25 oxides such as SnO₂, CaO and LaAlO₃, G₀W₀ from r²SCAN missed 12 measured band gaps by 0.4 eV on average, either way, and lay 0.3 above 13 edges of absorption."}, "notes": ["For the gap with spin–orbit coupling, each band edge is moved as the coupling moves it in r²SCAN.", "Excitons absorb light below this gap: by some tens of meV in a covalent semiconductor, by up to several tenths of an eV in an oxide, and by 1 to 4 eV where molecular ions or separate groups, such as NO₂⁻ or VO₄³⁻, hold them.", "The DFT code gives the quasiparticle levels, and our own scripts extrapolate them in plane waves and k-points and interpolate them onto a denser mesh of k-points.", "Coordinates of k are in the reciprocal axes of the conventional cell."], "structure": {"cell": {"a": 5.238, "c": 14.04}, "sites": [["Mg", "6a", 0, 0, 0], ["Sn", "6a", 0, 0, 0.2091], ["O", "18b", 0.0355, 0.3635, 0.2741]], "relaxed_in": "r²SCAN", "starting_structure": "a calculated one from the Alexandria database"}, "values": {"band_gap_eV": 4.87, "gap_type": "indirect", "valence_top_at": "near k = (0.15, 0.15, 0)", "conduction_bottom_at": "Γ", "least_direct_gap_eV": 4.99, "least_direct_gap_at": "Γ", "numerical_error_eV": 0.06, "quasiparticle_weight_at_valence_top": 0.78, "quasiparticle_weight_at_conduction_bottom": 0.83, "gap_between_the_same_states_in_r²SCAN_eV": 3.18, "gap_between_the_same_states_with_bare_exchange_eV": 12.1, "band_gap_with_spin_orbit_eV": 4.87, "least_direct_gap_with_spin_orbit_eV": 4.99}, "measured": ["Measured on MgSnO3 (phase not stated): optical gap 3.38 eV (film, direct allowed, spray-deposited from 1:1 Mg:Sn solution, annealed at 500 C, Tauc plot)."], "ground_state": {"method": "r²SCAN", "program": "dft", "energy_above_hull_meV_per_atom": 6, "band_gap_eV": 3.18, "band_gap_with_spin_orbit_eV": 3.19, "magnetic_order": "none"}, "notes_on_the_results": {"notes": ["On 64 k-points, with the screening and the empty bands cut off at 100 eV, G₀W₀'s gap is an unconverged 4.56 eV. Extrapolating the mesh, from 27 and 64 points, changes that by 0.00 eV. Extrapolating the basis, by runs with harder PAW files and cutoffs of up to 400 eV on a coarser mesh, and by a remainder that is fitted to higher cutoffs in small cells, changes it by +0.31 eV. An edge lies between the mesh's points, where the correction is interpolated. The numerical error is about ±0.06 eV, mostly from the basis.", "Spin–orbit coupling changes r²SCAN's gap by under 0.02 eV."]}, "run_times": {"this_property": ["G₀W₀@r²SCAN quasiparticle energies with their ground state, 5 runs (10 atoms): from 7 s (4 k-points, 295 bands, 100 eV screening cutoff) to 38 s (4×4×4 k-mesh, 295 bands, 100 eV screening cutoff) on 4 vCPUs (AMD EPYC), summing to 94 s.", "G₀W₀@r²SCAN quasiparticle energies with their ground state (10 atoms, 4 k-points, 2,070 bands, 400 eV screening cutoff): 20 s on 16 vCPUs (AMD EPYC).", "r²SCAN single point with band energies, 2 runs (10 atoms, 108 k-points): 9 s (bands at 12 k-points) and 13 s (bands at 1 k-point) on 4 vCPUs (AMD EPYC).", "r²SCAN+SOC single point with band energies (10 atoms, 108 k-points, with a search for the band edges over many further k-points): 9 s on 16 vCPUs (AMD EPYC).", "Together these used 15 vCPU-minutes."]}}